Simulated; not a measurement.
{"formula": "Gd2BiO2", "space_group": "I4/mmm", "property": "pair of antisites", "of": {"defect": "Bi and Gd on each other's sites", "charge": 0}, "method": {"name": "r²SCAN supercell, relaxed in a fixed cell", "program": "dft", "known_error": "It wasn't checked against measurement; in seven tests a larger cell changed it by up to 0.34 eV, and may change it by more where the two atoms aren't neighbours or leave their sites."}, "notes": ["Two nearby atoms of unlike elements, from among Bi and Gd, were exchanged in an antiferromagnetic supercell of 60 atoms that repeats every 11.1 Å, and all atoms were relaxed in the fixed cell.", "The values leave out spin–orbit coupling.", "The remaining notes are on the crystal's structure and ground state.", "Without a U, r²SCAN can turn an insulating oxide or halide with moments into a metal.", "r²SCAN can choose the wrong magnetic order in a metal."], "caution": "Some of these results are doubtful; see the notes after them.", "structure": {"cell": {"a": 3.908, "c": 13.643}, "sites": [["Gd", "4e", 0, 0, 0.3335], ["Bi", "2a", 0, 0, 0], ["O", "4d", 0, 0.5, 0.25]], "relaxed_in": "r²SCAN", "starting_structure": "a calculated one from the Materials Project"}, "values": {"energy_to_exchange_two_nearby_atoms_eV": 7.41}, "ground_state": {"method": "r²SCAN", "program": "dft", "energy_above_hull_meV_per_atom": 0, "magnetic_order": "antiferromagnetic"}, "notes_on_the_results": {"notes": ["The pair is Bi–Gd (3.58 Å), whose exchange takes 7.41 eV.", "The mean distance to the atoms that were nearest to each site goes from 3.79 to 3.78 Å with Gd on Bi's site (5 Bi, 7 Gd and 8 O, which end at 3.34 to 4.13 Å) and from 2.26 to 2.33 Å with Bi on Gd's site (4 O). The distances that shorten by 0.4 Å or more, to under 3.6 Å, are 4 Bi–Gd from 3.91 to 3.36 Å.", "The exchanged atoms' moments: Gd +7.6 μB, against +6.8 on its own site. Each is counted in a sphere whose size follows the atom's shortest bond, so part of a change can come from that. It has a net moment of 1.47 μB.", "A learned potential (PET-OMat) gave DFT its first guess. It finds the crystal itself ready to distort, which may be its own error, so it didn't look for other minima, and one may be lower."]}, "run_times": {"this_property": ["The learned potential PET-OMat, relaxations of a supercell with an antisite pair (60 atoms, 1 defect position): 45 s on 16 vCPUs (AMD EPYC).", "r²SCAN relaxation in a fixed cell, 2 runs (60 atoms, 16 k-points, spin-polarised): 2.9 min (6 steps) and 3.2 min (8 steps) on 16 vCPUs (AMD EPYC).", "r²SCAN single point, 3 runs (spin-polarised): from 1.9 min (60 atoms, 16 k-points) to 11 min (60 atoms, 144 k-points) on 16 vCPUs (AMD EPYC), summing to 15 min.", "r²SCAN single point (10 atoms, 96 k-points, spin-polarised): 16 s on 4 vCPUs (AMD EPYC).", "r²SCAN single point (60 atoms, 144 k-points, spin-polarised): 7.2 min on 32 vCPUs (AMD EPYC).", "Together these used 9.7 vCPU-hours.", "Its runs, timed or not, include those on the perfect crystal."]}}